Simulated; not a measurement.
{"formula": "C16H20O2S", "space_group": "P-1", "property": "spin–orbit splittings at the band edges", "method": {"name": "r²SCAN with spin–orbit coupling", "program": "dft", "known_error": "In our tests on 11 semiconductors with no atom heavier than tellurium, r²SCAN's split-off energies were typically 5% under the measured ones (in Carrier and Wei, arXiv:cond-mat/0403409), while its gaps are usually too narrow, and its spin splittings have had only one test against measurement (Sakano et al., arXiv:1205.3005)."}, "notes": ["The bands, and so the gap, were made self-consistent with spin–orbit coupling, with no atom moved.", "The crystal has an inversion, which with time reversal keeps every level twofold, so no band's spins are split.", "Coordinates of k are in the reciprocal axes of the conventional cell.", "The remaining notes are on the crystal's structure and ground state.", "In a crystal of molecules, the gap in r²SCAN+rVV10 was typically 35 to 45% narrower than by G₀W₀ in our tests."], "values": {"r²SCAN_gap_without_the_coupling_eV": 3.88, "r²SCAN_gap_with_the_coupling_eV": 3.88, "valence_top_at": "near k = (0.17, 0.5, 0)", "conduction_bottom_at": "near k = (0, 0.08, 0.21)", "valence_spin_splitting_meV": 0, "valence_spin_splitting_coefficient_α_eV_Å": 0, "conduction_spin_splitting_meV": 0, "conduction_spin_splitting_coefficient_α_eV_Å": 0}, "structure": {"cell": {"a": 6.122, "b": 10.704, "c": 10.852, "alpha": 79.26, "beta": 81.47, "gamma": 78}, "sites": [["C", "2i", 0.0144, 0.3513, 0.1286], ["C", "2i", 0.0489, 0.768, 0.8253], ["C", "2i", 0.0204, 0.0073, 0.3045], ["C", "2i", 0.0907, 0.3599, 0.6629], ["C", "2i", 0.0776, 0.1404, 0.2579], ["C", "2i", 0.2045, 0.3798, 0.1651], ["C", "2i", 0.2078, 0.4745, 0.6181], ["C", "2i", 0.2077, 0.9078, 0.2515], ["C", "2i", 0.2304, 0.9162, 0.1107], ["C", "2i", 0.2661, 0.1702, 0.2959], ["C", "2i", 0.329, 0.2891, 0.2501], ["C", "2i", 0.318, 0.8062, 0.4682], ["C", "2i", 0.3488, 0.8249, 0.3262], ["C", "2i", 0.3839, 0.2091, 0.8707], ["C", "2i", 0.4096, 0.8101, 0.0612], ["C", "2i", 0.4407, 0.2547, 0.7306], ["H", "2i", 0.0269, 0.6475, 0.4004], ["H", "2i", 0.0015, 0.3631, 0.7579], ["H", "2i", 0.013, 0.9896, 0.4078], ["H", "2i", 0.0872, 0.5778, 0.9351], ["H", "2i", 0.0662, 0.9154, 0.0827], ["H", "2i", 0.105, 0.5639, 0.6441], ["H", "2i", 0.1959, 0.791, 0.8539], ["H", "2i", 0.2187, 0.0828, 0.7031], ["H", "2i", 0.1415, 0.8124, 0.5063], ["H", "2i", 0.2565, 0.4719, 0.1287], ["H", "2i", 0.2585, 0.4862, 0.5165], ["H", "2i", 0.2692, 1.0114, 0.0674], ["H", "2i", 0.2448, 0.277, 0.9102], ["H", "2i", 0.33, 0.1159, 0.8796], ["H", "2i", 0.3469, 0.7188, 0.0763], ["H", "2i", 0.3841, 0.8768, 0.5061], ["H", "2i", 0.368, 0.0986, 0.359], ["H", "2i", 0.4527, 0.8354, 0.9595], ["H", "2i", 0.4772, 0.3107, 0.2792], ["H", "2i", 0.408, 0.7108, 0.5058], ["O", "2i", 0.1925, 0.9947, 0.7308], ["O", "2i", 0.2631, 0.2475, 0.6617], ["S", "2i", 0.4566, 0.4322, 0.7012]], "relaxed_in": "r²SCAN+rVV10", "starting_structure": "a measured one from the Crystallography Open Database"}, "ground_state": {"method": "r²SCAN+rVV10", "program": "dft", "energy_above_hull_meV_per_atom": 152, "magnetic_order": "none"}, "notes_on_the_results": {"notes": ["Without the coupling, neither edge is a threefold level that lies clear of the other bands, so no split-off energy is given.", "The remaining notes are on the crystal's structure and ground state.", "Its volume ends 7% smaller than in the measured structure from which it began. The calculation leaves out thermal and zero-point expansion."]}, "run_times": {"this_property": ["r²SCAN single point, 2 runs (78 atoms): 18 s (18 k-points) and 38 s (72 k-points) on 16 vCPUs (Intel Xeon).", "r²SCAN single point with band energies, 3 runs (78 atoms, 18 k-points): from 31 s (bands at 30 k-points) to 59 s (bands at 80 k-points) on 16 vCPUs (Intel Xeon), summing to 2.2 min.", "r²SCAN+SOC single point with band energies (78 atoms, 18 k-points, with a search for the band edges over many further k-points): 51 s on 16 vCPUs (Intel Xeon).", "Together these used 64 vCPU-minutes."]}}